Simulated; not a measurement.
{"formula": "Ti2Te3", "space_group": "C2/m", "property": "electric field gradients and quadrupole couplings", "method": {"name": "r²SCAN", "program": "dft", "known_error": "In our tests on 74 crystals, none a known magnet or with a U, 83 quadrupole couplings lay typically 10% from the measured ones, but small ones can be far off, and in four salts with nearly degenerate d orbitals Fe's Mössbauer splittings were mostly 1.6 to 3 times too large."}, "notes": ["The gradients are for atoms at rest. Vzz is the tensor's principal value of largest size. A coupling is the size of eQVzz/h, for the isotope's tabulated quadrupole moment Q (Stone, IAEA, INDC(NDS)-0833, 2021). A site's number counts its element's sites in the structure's order.", "Spin–orbit coupling is left out, which can move the gradients at and beside Te. In our tests it moved some heavy elements' by next to nothing, and Bi's in Bi₂Se₃ by over half.", "The gradients are those of the magnetic state, whose order, uneven filling of the orbitals or slight distortion can give a site a gradient or an asymmetry that the structure's symmetry forbids. Where it makes a site's atoms differ, the largest is given. An NQR line leaves out the hyperfine field of that order, which would split it.", "The remaining notes are on the crystal's structure and ground state.", "r²SCAN can give a metal moments that are too large, or that the real one lacks, and can choose the wrong order."], "caution": "Some of these results are doubtful; see the notes after them.", "values": {"sites": {"Ti1": {"Vzz_1e21_V_per_m2": -1.8, "asymmetry": 0.31, "Vzz_axis": "at 61° to its shortest bond (to Te)", "isotope": "49Ti", "quadrupole_coupling_size_MHz": 10.8, "highest_NQR_line_MHz": 2.28}, "Ti2": {"Vzz_1e21_V_per_m2": -2.49, "asymmetry": 0.1, "Vzz_axis": "at 35° to its shortest bond (to Te)", "isotope": "49Ti", "quadrupole_coupling_size_MHz": 14.9, "highest_NQR_line_MHz": 3.19}, "Te1": {"Vzz_1e21_V_per_m2": 4.26, "asymmetry": 0.56}, "Te2": {"Vzz_1e21_V_per_m2": 5.98, "asymmetry": 0.64}, "Te3": {"Vzz_1e21_V_per_m2": 4.6, "asymmetry": 0.7}}}, "structure": {"cell": {"a": 14.69, "b": 3.898, "c": 10.679, "beta": 122.88}, "sites": [["Ti", "4i", 0.1457, 0, 0.3588], ["Ti", "4i", 0.2518, 0, 0.1381], ["Te", "4i", 0.1019, 0, 0.8307], ["Te", "4i", 0.3641, 0, 0.4646], ["Te", "4i", 0.3797, 0, 0.8453]], "relaxed_in": "r²SCAN", "starting_structure": "a calculated one from the Alexandria database"}, "ground_state": {"method": "r²SCAN", "program": "dft", "energy_above_hull_meV_per_atom": 24, "magnetic_order": "ferromagnetic"}, "notes_on_the_results": {"notes": ["At Te1, Te2 and Te3, a coarser mesh of k-points may change the gradient by up to a quarter, or by 0.04 × 10²¹ V/m² where it is small.", "The remaining notes are on the crystal's structure and ground state.", "Another structure of this formula, one built by analogy with a form of Ti₂Se₃, in space group P-31c, lies 18 meV per atom below the crystal."]}, "run_times": {"this_property": ["r²SCAN single point with electric field gradients, 2 runs (10 atoms, spin-polarised): 79 s (756 k-points) and 3.3 min (1,701 k-points) on 16 vCPUs (AMD EPYC)."]}}